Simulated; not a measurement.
{"conductor": "Cu (fcc)", "boundary": "Σ7 (111) twist boundary", "disorientation_deg": 38.2, "guest": "Cl", "series": ["The resistance that guests add to the Σ7 (111) twist boundary of Cu (fcc)", "The resistance that Cl adds to conductors' grain boundaries"], "method": "Landauer transmission at zero bias between two semi-infinite perfect crystals, from plane-wave PAW DFT in our DFT code, in r²SCAN, PBEsol and LAK (the meta-GGA of Lebeda, Aschebrock and Kümmel), all on one structure. The junction's potential comes from a slab of 161 atoms, with about 15 Å or more of each crystal, k-points that span 38 Å or more, a Gaussian smearing of 0.1 eV and no search for lower electronic states. Each crystal's potential comes from a bulk run of its own. The plane waves fade out smoothly around 450 eV in r²SCAN, 390 eV in PBEsol and 570 eV in LAK. The conductance per area, G, is averaged over the electrons' energies at 300 K, with the atoms at rest, and is summed over 401 inequivalent k-points in r²SCAN, which the program refined. With G₁ and G₂ the perfect crystals' ballistic conductances, the specific resistance is 1/G − (1/G₁ + 1/G₂)/2, a formula that takes the arriving electrons' directions to be randomised. 1 fΩ m² is 10⁻¹⁵ Ω m². Those sizes and methods are of the cell with 2.58 guests per nm². The clean boundary has the same cutoffs, in its own repeat.", "structure_found_by": "The clean boundary is flat, ordered and at 0 K. 3,445 trials on interatomic potentials, ranked by the learned potential PET-MAD, proposed its forms. r²SCAN relaxed the best in a periodic bicrystal, whose boundaries are about 14 Å apart, and this is the lowest that ended soundly, or the simplest that ties with it. It was then set between two perfect crystals at r²SCAN's lattice, which were held at the offset of that bicrystal's grains, and r²SCAN relaxed the 19 Å between them again, in a slab with about 7 Å or more of each. At 0.86 guests per nm², a learned potential proposed the guest's sites, r²SCAN relaxed 8 of them, and the lowest sound one was taken. Each denser cell starts from that site in a smaller repeat, with no new search, so it needn't be the lowest form at its coverage, and whether it would form wasn't calculated. Every cell was relaxed as a bicrystal with guests at one of its two boundaries, whose grains could part and slide, and then between perfect crystals as the clean one was. The guests are an ordered array, and not a random one. The dilute guest had no moment over 0.1 μB, so no cell has spin.", "tests": "On 15 ordered grain boundaries in 11 conductors, 25 Å of each crystal in the slab changed the resistance by at most 0.5%. Relaxing a region about 10 Å thicker around each of those boundaries changed its resistance by at most 2%. As a second code, SIESTA with TBtrans repeated 200 of our smaller ordered boundaries in PBEsol, on the same structures and by the same formula. Of those, 95 had a guest, and 183 were drawn at random. It gave no result on 2 more. Our DFT code's whole resistance differed from SIESTA's by a median 1.3%, and by at most 20%. In seven null tests, in which the guest was the host's own atom in a shaken supercell, the resistance came within 1.5% of the clean boundary's, and our margin for a real change is twice that. Without the refined run, what the guests add in the main method moved by a median 0.2% of the clean boundary's resistance, and by at most 3%, in 51 cells of 19 cases. A null test at copper's coherent twin was then 3.6% off, so without that run the margin is 7% at a boundary that reflects under a tenth.", "lab_check": "We found no usable measurement of what a known amount of an impurity adds to a boundary's resistance. On elemental metals' clean boundaries this method missed its lab check, as in earlier studies, since real polycrystals resisted up to several times as much.", "the_dilute_site": {"about": "In r²SCAN, PBEsol and RPBE, on r²SCAN's structures, scaled to each method's lattice, at a fixed length and at 0 K. A negative energy favours the boundary over the guest's lowest site in the bulk. In 20 tests, twice the area moved such an energy by about 0.04 eV on average (3 to 6% of the mean size), and by 0.2 eV at most. The lab check above isn't of these energies.", "sort": "in place of Cu", "distance_from_the_boundary's_plane_A": 1.12, "segregation_energy_eV": {"r²SCAN": -0.61, "PBEsol": -0.56, "RPBE": -0.5}}, "by_coverage": [{"guests_per_nm2": 0.86, "guests'_spacing_along_their_rows_and_between_those_A": [11.6, 10.0], "doubts": ["Some of these results are doubtful; see the notes after them."], "results": {"r²SCAN": {"specific_resistance_fOhm_m2": 0.175, "conductance_per_fOhm_m2": 0.9339, "perfect_crystal's_ballistic_conductance_per_fOhm_m2": 1.12, "percent_of_channels_reflected": 16.3, "percent_that_must_reflect_for_want_of_a_channel_at_the_same_wavevector_of_this_cell": 1.0, "program's_estimate_of_the_k_sum's_error_in_the_conductance_percent": 0.2}, "PBEsol": {"specific_resistance_fOhm_m2": 0.174, "conductance_per_fOhm_m2": 0.9335, "perfect_crystal's_ballistic_conductance_per_fOhm_m2": 1.11, "percent_of_channels_reflected": 16.3, "percent_that_must_reflect_for_want_of_a_channel_at_the_same_wavevector_of_this_cell": 1.0, "program's_estimate_of_the_k_sum's_error_in_the_conductance_percent": 0.2}, "LAK": {"specific_resistance_fOhm_m2": 0.177, "conductance_per_fOhm_m2": 0.9316, "perfect_crystal's_ballistic_conductance_per_fOhm_m2": 1.12, "percent_of_channels_reflected": 16.5, "percent_that_must_reflect_for_want_of_a_channel_at_the_same_wavevector_of_this_cell": 1.0, "program's_estimate_of_the_k_sum's_error_in_the_conductance_percent": 0.3}}, "clean_boundary's_specific_resistance_fOhm_m2": {"r²SCAN": 0.104, "PBEsol": 0.106, "LAK": 0.105}, "added_resistance_fOhm_m2": {"r²SCAN": 0.071, "PBEsol": 0.068, "LAK": 0.072}, "added_as_percent_of_the_clean": {"r²SCAN": 68, "PBEsol": 65, "LAK": 69}, "agreement": "All 3 methods with a value have it raise the resistance, by 65% to 69%.", "in_r²SCAN": {"guest's_neighbours_within_1.25_times_its_shortest_bonds_A": {"Cu": [2.35, 2.57, 2.57, 2.57, 2.63, 2.64, 2.64, 2.65, 2.65, 2.65]}, "widening_over_the_clean_boundary_A": 0.03, "grains'_slide_from_the_start_A": 0.34, "largest_change_in_a_distance_under_3.5_A_from_the_start_A": 1.97, "guest's_Bader_charge_e": -0.6}, "notes_on_the_results": {"doubts": ["From its start at the searched site the grains slid by 0.3 Å, and neighbours' distances changed by up to 2.0 Å. So the boundary has changed its form, and the added resistance includes that.", "In r²SCAN and PBEsol and LAK this cell or the clean one lacks the second, refined self-consistent run, so their difference is less sure."]}}, {"guests_per_nm2": 2.58, "guests'_spacing_along_their_rows_and_between_those_A": [6.7, 5.8], "doubts": ["Some of these results are doubtful; see the notes after them."], "results": {"r²SCAN": {"specific_resistance_fOhm_m2": 0.436, "conductance_per_fOhm_m2": 0.7498, "perfect_crystal's_ballistic_conductance_per_fOhm_m2": 1.11, "percent_of_channels_reflected": 32.7, "percent_that_must_reflect_for_want_of_a_channel_at_the_same_wavevector_of_this_cell": 4.0, "program's_estimate_of_the_k_sum's_error_in_the_conductance_percent": 0.2}, "PBEsol": {"specific_resistance_fOhm_m2": 0.417, "conductance_per_fOhm_m2": 0.7596, "perfect_crystal's_ballistic_conductance_per_fOhm_m2": 1.11, "percent_of_channels_reflected": 31.7, "percent_that_must_reflect_for_want_of_a_channel_at_the_same_wavevector_of_this_cell": 4.0, "program's_estimate_of_the_k_sum's_error_in_the_conductance_percent": 0.3}, "LAK": {"specific_resistance_fOhm_m2": 0.45, "conductance_per_fOhm_m2": 0.7419, "perfect_crystal's_ballistic_conductance_per_fOhm_m2": 1.11, "percent_of_channels_reflected": 33.4, "percent_that_must_reflect_for_want_of_a_channel_at_the_same_wavevector_of_this_cell": 4.0, "program's_estimate_of_the_k_sum's_error_in_the_conductance_percent": 0.2}}, "clean_boundary's_specific_resistance_fOhm_m2": {"r²SCAN": 0.104, "PBEsol": 0.106, "LAK": 0.105}, "added_resistance_fOhm_m2": {"r²SCAN": 0.332, "PBEsol": 0.312, "LAK": 0.346}, "added_as_percent_of_the_clean": {"r²SCAN": 320, "PBEsol": 294, "LAK": 331}, "agreement": "All 3 methods with a value have it raise the resistance, by 294% to 331%.", "in_r²SCAN": {"guest's_neighbours_within_1.25_times_its_shortest_bonds_A": {"Cu": [2.37, 2.59, 2.59, 2.59, 2.6, 2.6, 2.6, 2.6, 2.61, 2.61]}, "widening_over_the_clean_boundary_A": 0.1, "grains'_slide_from_the_start_A": 0.45, "largest_change_in_a_distance_under_3.5_A_from_the_start_A": 1.69, "guest's_Bader_charge_e": -0.6}, "notes_on_the_results": {"doubts": ["From its start at the searched site the grains slid by 0.5 Å, and neighbours' distances changed by up to 1.7 Å. So the boundary has changed its form, and the added resistance includes that.", "In r²SCAN and PBEsol and LAK this cell or the clean one lacks the second, refined self-consistent run, so their difference is less sure."]}}], "the_boundary": {"about": "In r²SCAN, for the clean boundary in the periodic bicrystal. A bond joins atoms within 3.05 Å. An atom is disturbed if its neighbours lie, as a root mean square, over a tenth of the shortest bond from their places in either grain.", "lattice_constants_A": [3.576, 3.576, 3.576], "energy_J_m2": 0.41, "excess_volume_A3_per_A2": 0.11, "repeat's_area_A2": 38.8, "the_boundary's_plane_is": "no mirror or glide plane", "disturbed_atoms_per_nm2": 36.1, "net_bonds_missing_per_nm2": 5.2, "shortest_distances_A": {"bicrystal": {"Cu–Cu": 2.35}, "bulk": {"Cu–Cu": 2.53}}}, "structure_at_2.58_guests_per_nm2": {"guest's_place_among_the_atoms_between_counted_from_0": 41, "repeat_in_the_plane_A": [[6.6894, 0.0, 0.0], [3.3447, 5.7932, 0.0]], "lower_crystal": {"fills_the_heights_below_A": 3.161, "vectors_A": [[0.4778, -2.4828, 0.0], [2.3891, -0.8276, 0.0], [0.9556, -1.1035, 2.0644]], "atoms_A": [["Cu", 5.333, 5.269, 6.258]]}, "atoms_between_A": [["Cu", 1.031, 0.58, 4.193], ["Cu", 6.767, 5.544, 4.193], ["Cu", 9.154, 4.717, 4.193], ["Cu", 4.853, 3.888, 4.193], ["Cu", 7.243, 3.061, 4.194], ["Cu", 2.943, 2.234, 4.194], ["Cu", 5.332, 1.406, 4.194], ["Cu", 5.331, 5.268, 6.252], ["Cu", 1.51, 1.958, 6.258], ["Cu", 3.419, 3.614, 6.258], ["Cu", 5.808, 2.785, 6.26], ["Cu", 6.287, 0.303, 6.26], ["Cu", 3.898, 1.129, 6.26], ["Cu", 7.719, 4.439, 6.258], ["Cu", 3.901, 4.993, 8.322], ["Cu", 2.461, 0.849, 8.322], ["Cu", 6.282, 4.168, 8.322], ["Cu", 6.764, 1.684, 8.323], ["Cu", 4.371, 2.508, 8.323], ["Cu", 1.985, 3.336, 8.323], ["Cu", 4.854, 0.023, 8.324], ["Cu", 2.926, 2.223, 10.384], ["Cu", 9.165, 4.707, 10.384], ["Cu", 7.24, 3.076, 10.385], ["Cu", 5.328, 1.405, 10.385], ["Cu", 1.014, 0.586, 10.391], ["Cu", 4.85, 3.87, 10.391], ["Cu", 6.778, 5.55, 10.392], ["Cu", 5.329, 5.266, 12.364], ["Cu", 3.428, 3.557, 12.461], ["Cu", 1.452, 1.972, 12.462], ["Cu", 6.243, 0.26, 12.464], ["Cu", 7.757, 4.475, 12.466], ["Cu", 5.859, 2.769, 12.467], ["Cu", 3.879, 1.182, 12.469], ["Cu", 2.844, 4.45, 14.652], ["Cu", 7.254, 3.523, 14.653], ["Cu", 2.51, 2.01, 14.655], ["Cu", 4.78, 2.711, 14.655], ["Cu", 4.447, 0.272, 14.658], ["Cu", 6.727, 1.207, 14.658], ["Cl", 5.306, 5.26, 14.735], ["Cu", 1.971, 3.326, 16.766], ["Cu", 3.886, 1.67, 16.783], ["Cu", 6.269, 2.496, 16.783], ["Cu", 5.792, 0.019, 16.783], ["Cu", 6.794, 4.97, 16.846], ["Cu", 4.327, 4.119, 16.848], ["Cu", 1.48, 0.888, 16.849], ["Cu", 5.315, 1.394, 18.864], ["Cu", 5.791, 3.874, 18.865], ["Cu", 3.878, 5.535, 18.865], ["Cu", 2.929, 0.567, 18.865], ["Cu", 8.191, 4.703, 18.874], ["Cu", 3.396, 3.041, 18.874], ["Cu", 7.7, 2.231, 18.874], ["Cu", 2.448, 1.943, 20.934], ["Cu", 4.835, 2.773, 20.932], ["Cu", 7.223, 3.6, 20.934], ["Cu", 2.925, 4.429, 20.934], ["Cu", 5.313, 5.255, 20.934], ["Cu", 4.358, 0.289, 20.932], ["Cu", 6.747, 1.117, 20.932]], "upper_crystal": {"fills_the_heights_above_A": 21.965, "vectors_A": [[1.9113, -1.6552, 0.0], [2.3891, 0.8276, 0.0], [1.4334, -0.2759, 2.0644]], "atoms_A": [["Cu", 7.702, 2.22, 18.869]]}}, "run_times": ["r²SCAN relaxation between two leads, in our DFT code (105 atoms): 12 s on one H200.", "r²SCAN relaxation of a bicrystal and its third vector, in our DFT code, 2 runs (91 to 273 atoms): 51 to 72 s each on one H100.", "r²SCAN relaxation of a bicrystal and its third vector, in our DFT code, 2 runs (91 to 273 atoms): 132 to 540 s each on 32 vCPUs (Intel Xeon).", "r²SCAN relaxation between two leads, in our DFT code (315 atoms): 35 s on one H100.", "r²SCAN transmission in our DFT code, 3 runs (161 to 483 atoms): 98 to 1,274 s each on one H100.", "PBEsol transmission in our DFT code, 3 runs (161 to 483 atoms): 97 to 889 s each on one H100.", "LAK transmission in our DFT code, 3 runs (161 to 483 atoms): 137 to 2,887 s each on one H100.", "r²SCAN relaxation between two leads, in our DFT code (105 atoms): 152 s on 32 vCPUs (AMD EPYC)."]}